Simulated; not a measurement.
{"formula": "CaScGa", "space_group": "Pnma", "property": "electric field gradients and quadrupole couplings", "method": {"name": "r²SCAN", "program": "dft", "known_error": "In our tests on 74 crystals, 83 quadrupole couplings of various elements lay typically 10% from the measured ones, and within 25% four times in five, though small ones can be far off."}, "notes": ["The gradients are for atoms at rest. Vzz is the tensor's principal value of largest size. A coupling is the size of eQVzz/h, for the isotope's tabulated quadrupole moment Q (Stone, IAEA, INDC(NDS)-0833, 2021).", "The remaining notes are on the crystal's structure and ground state.", "In an intermetallic compound, boride, carbide or silicide of a transition metal, the gap in r²SCAN can be too wide as well as too narrow."], "values": {"sites": {"Ca": {"Vzz_1e21_V_per_m2": -0.86, "asymmetry": 0.76, "isotope": "43Ca", "quadrupole_coupling_size_MHz": 0.851, "highest_NQR_line_MHz": 0.171}, "Sc": {"Vzz_1e21_V_per_m2": 1.44, "asymmetry": 0.46, "isotope": "45Sc", "quadrupole_coupling_size_MHz": 7.65, "highest_NQR_line_MHz": 1.6}, "Ga": {"Vzz_1e21_V_per_m2": -1.84, "asymmetry": 0.26, "Vzz_axis": "along b", "isotope": "69Ga", "quadrupole_coupling_size_MHz": 7.61, "highest_NQR_line_MHz": 3.85}}}, "structure": {"cell": {"a": 7.675, "b": 4.739, "c": 8.21}, "sites": [["Ca", "4c", 0.0169, 0.25, 0.1831], ["Sc", "4c", 0.1511, 0.25, 0.5801], ["Ga", "4c", 0.2866, 0.25, 0.9026]], "relaxed_in": "r²SCAN", "starting_structure": "a calculated one from the Alexandria database"}, "ground_state": {"method": "r²SCAN", "program": "dft", "energy_above_hull_meV_per_atom": 32, "magnetic_order": "none"}, "notes_on_the_results": {"notes": ["By Löwdin's projections, Ga's p orbital along the axis of Vzz holds 1.07 electrons, and the two across it 1.04 each on average. These counts move charge from anions to cations, so they compare only between sites with like neighbours, and to about 0.03 electron. In our tests an imbalance of under 0.2 electron followed the gradient poorly."]}, "run_times": {"this_property": ["r²SCAN single point with electric field gradients (12 atoms, 128 k-points): 19 s on 4 vCPUs (AMD EPYC).", "r²SCAN single point (12 atoms, 128 k-points): 20 s on 4 vCPUs (AMD EPYC).", "Together these used 2.6 vCPU-minutes."]}}